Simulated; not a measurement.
{"step": "Al(CH3CH(CH2)CH3)(hfac)* → Al(hfac)* + CH3CH(CH2)CH3*", "abbreviations": {"CH3CH(CH2)CH3": "isobutyl, C4H9", "hfac": "hexafluoroacetylacetonate, C5HO2F6"}, "face": "θ-CuAl₂(101)", "about": "Part of a network of reactions for the thermal atomic layer deposition of CuAl2 on itself. The slab was cut from the crystal at rev-vdW-DF2's lattice (a = 6.044, c = 4.870 Å), and is 6.3 Å thick, with its lowest 42% of atoms held and Al and Cu outermost. In rev-vdW-DF2 its surface energy is 20% above that of the lowest face that was tried, (001), at chemical potentials midway between those of the film's equilibria with its two neighbouring solids. In rev-vdW-DF2's tests of this slab with Cl, CO and an adatom, a finer k-mesh than the energies' moved an energy of adsorption by up to 0.03 eV (2.5%), a wider cell (where the site was the same) by 0.01 eV (1.1%), and more held layers by 0.11 eV (10.4%), where the percentages are of those energies' mean size. By rev-vdW-DF2's static energies this ending would take up more Al even at the film's Al-poor limit, so a lone fragment here binds to a face that would probably be partly covered. The film is taken to be this form of the crystal, though it may grow in another, or be amorphous.", "method": "Plane-wave PAW DFT in our DFT code. rev-vdW-DF2 made the structures and vibrations, from starts that learned potentials proposed, and r²SCAN+rVV10, optB88-vdW and RPBE are single points on those structures. optB88-vdW is close kin to rev-vdW-DF2, so their agreement shows little, and RPBE has no dispersion, so it binds large fragments too weakly. A star marks what is adsorbed. Each fragment is alone in its cell on a clean face, where a film that grows is crowded and rough. Energies are electronic, with no zero-point energy unless they say so. The slab is Al64Cu32, with its lowest 40 atoms held, in a cell of 1.88 nm² by 25 Å, with a dipole correction. Its k-mesh is 2×2 shifted for structures and 2×2 shifted for energies, which are extrapolated from a Gaussian smearing of 0.2 eV. Each energy had a search for lower electronic states. rev-vdW-DF2's also tested for a magnet, and the other methods have spin only where it found one. Wavenumbers are with the slab held still, so by the reduced mass the stretch of a bond to one of its atoms is too low, by up to about half where that atom is much the lighter. Reactants and products are each at their lowest found, and apart, from runs that aren't among those timed here. Atoms count as bonded within 1.22 times the sum of their covalent radii plus 0.1 Å, and hollows of different stacking aren't told apart.", "search": "The learned potential PET-MAD began 18 scans and 40 guesses with the bonds half made, and refined the lowest, which it also tried at 24 other places. Another learned potential climbed from 32 copies of the lowest tops. DFT tried 3 of the lowest paths, and a lower one may exist. Moves between sites and conformers are taken to be faster than the step. One calculator jumped between all these structures, which is the likely cause of any warning on its trajectory's energy.", "known_errors": ["Against 15 barriers of small molecules on Ru, Rh, Ir and NiAl, derived from measurements (three are those of functionals that match molecular beams, one of them RPBE), the mean absolute error was 0.41 eV (46% of the mean size) in rev-vdW-DF2, 0.50 (55%) in r²SCAN+rVV10, 0.35 (39%) in optB88-vdW and 0.16 (18%) in RPBE. On average rev-vdW-DF2 put the 7 from the gas 0.56 eV (77%) too low, the 5 splittings on the surface 0.29 eV (31%) too low and the 3 recombinations 0.28 eV (22%) too high. In rev-vdW-DF2, 29 differences between them of over 0.2 eV (0.87 on average) were 58% off, and 86% had the right sign. So rev-vdW-DF2 missed our pass mark (0.2 eV and 25%, with differences under 50% off and 85% right in sign). RPBE met it. Trends between faces are barely tested. No measured case had a halogen, a precursor or a large ligand, or was on Mo or a silicide.", "In all 26 whole reactions that were checked against tabulated enthalpies (of metal halides, carbonyls and RuO₄), all four methods put the way from the gaseous precursor to the film too far uphill, by a mean 1.6 to 1.9 eV a molecule (47% to 57% of the mean size). Their spread doesn't show this error, and how it's shared among the steps is unknown.", "A random 162 steps were searched again on PET-MAD alone, about three times as hard and from another seed. In rev-vdW-DF2 its top was over 0.1 eV lower (about 14% of a typical barrier) in 24, and that much higher in 11. Only 10 of the lower ones were converged saddles that lead to the products, and those were at most 0.5 eV lower.", "As a test of the program alone, VASP made r²SCAN+rVV10 single points on the same structures for 1099 steps of smaller fragments without spin. Its barriers differed from our DFT code's by a mean 0.004 eV (0.6% of their mean size), and by at most 0.03."], "outcome": "The top is a saddle that was converged on DFT's forces, with a negative curvature along its mode. DFT relaxations from its two sides gave the structures before and after it. Those could stop at 0.05 eV/Å, so either may be a shelf and no true minimum.", "top_above_the_reactants_eV": {"rev-vdW-DF2": 0.87, "r²SCAN+rVV10": 0.76, "optB88-vdW": 0.93, "RPBE": 0.9, "range": "0.17 eV, 20% of their mean size (0.17 eV without RPBE)"}, "reaction_energy_eV": {"rev-vdW-DF2": 0.53, "r²SCAN+rVV10": 0.4, "optB88-vdW": 0.66, "RPBE": 0.33, "range": "0.33 eV, 69% of their mean size (0.26 eV without RPBE)", "signs": "agree"}, "rates": {"about": "By transition-state theory, at kT/h over the highest in free energy of the top and the two sides, with no tunnelling, diffusion or count of equivalent paths. Where two fragments meet, a constant is per site, and is to be multiplied by both coverages. The adsorbate's atoms vibrate harmonically on a rigid slab, with imaginary modes and those under 50 cm⁻¹ raised to that, which understates the entropy of what is loosely bound.", "°C": [200, 300, 400], "forward": {"rev-vdW-DF2_zero_point_change_to_the_top_eV": -0.03, "rev-vdW-DF2_prefactor_over_the_top_at_300_°C_per_s": "5.0e+12", "log10_rate_constant_per_s": {"rev-vdW-DF2": [3.7, 5.3, 6.4], "r²SCAN+rVV10": [4.9, 6.3, 7.3], "optB88-vdW": [3.1, 4.8, 6.0], "RPBE": [3.5, 5.1, 6.3], "range": [1.8, 1.5, 1.3], "range_without_RPBE": [1.8, 1.5, 1.3]}}, "backward": {"rev-vdW-DF2_zero_point_change_to_the_top_eV": -0.01, "rev-vdW-DF2_prefactor_over_the_top_at_300_°C_per_s": "1.2e+12", "log10_rate_constant_per_s": {"rev-vdW-DF2": [8.5, 9.1, 9.5], "r²SCAN+rVV10": [8.3, 9.0, 9.4], "optB88-vdW": [9.3, 9.8, 10.1], "RPBE": [6.1, 7.2, 7.9], "range": [3.2, 2.6, 2.2], "range_without_RPBE": [1.0, 0.8, 0.7]}}}, "in_rev-vdW-DF2": {"apart": {"Al(CH3CH(CH2)CH3)(hfac)*": "Al to 2 Al and 1 Cu; O to 1 Al (×2); C to 1 Al", "Al(hfac)*": "Al to 2 Al and 1 Cu; C to 1 Cu; O to 1 Al", "CH3CH(CH2)CH3*": "C to 1 Al"}, "along_the_path": {"before": {"eV_against_the_top_on_the_structures_mesh": -0.75, "parting_Al1–C2_Å": 1.97, "bonded": "Al to 2 Al and 1 Cu; O to 1 Al (×2); C to 1 Al"}, "top": {"eV_against_the_top_on_the_structures_mesh": 0.0, "parting_Al1–C2_Å": 2.61, "bonded": "Al to 3 Al and 1 Cu; C to 1 Al (×2); O to 1 Al"}, "after": {"eV_against_the_top_on_the_structures_mesh": -0.39, "parting_Al1–C2_Å": 3.79, "bonded": "Al to 2 Al and 1 Cu; C to 1 Al (×2); O to 1 Al"}}, "at_the_top": {"bonds_to_the_slab_Å": {"Al1–Cu(s)": [2.27], "Al1–Al(s)": [2.91, 2.93, 3.14], "C2–Al(s)": [2.09], "C19–Al(s)": [2.12], "O20–Al(s)": [1.96]}, "own_bonds_Å": {"C2–C5": 1.55, "C5–C7": 1.53, "C5–C11": 1.53, "Al1–O15": 1.76, "O15–C16": 1.35, "C16–C17": 1.35, "C17–C19": 1.5, "Al1–O20": 1.83, "C19–O20": 1.47, "C19–C21": 1.53, "C21–F22": 1.36, "C21–F23": 1.36, "C21–F24": 1.36, "C16–C25": 1.52, "C25–F26": 1.36, "C25–F27": 1.35, "C25–F28": 1.35}, "bader_charge_e": -1.17, "bader_charges_e": {"Al1": 2.11, "C2": -0.68, "C5": 0.08, "C7": 0.02, "C11": 0.01, "O15": -1.32, "C16": 0.57, "C17": -0.05, "C19": -0.06, "O20": -1.42, "C21": 1.7, "F22": -0.65, "F23": -0.63, "F24": -0.62, "C25": 1.74, "F26": -0.63, "F27": -0.64, "F28": -0.62}, "work_function_eV": {"clean": 4.58, "with_it": 4.77}, "d_band_centre_of_the_bonded_atoms_when_clean_eV": -3.3, "largest_move_of_a_slab_atom_Å": 0.37, "wavenumbers_cm-1": "71i 30 38 41 46 55 59 61 65 78 103 125 137 145 156 195 219 228 235 236 262 285 294 299 352 375 378 390 407 448 492 502 525 534 548 560 603 620 660 676 731 747 790 798 802 872 900 917 918 940 952 1009 1033 1053 1068 1082 1105 1119 1136 1145 1160 1166 1245 1300 1312 1330 1348 1371 1405 1420 1433 1447 1452 1604 2663 2879 2904 2908 2933 2967 2997 3002 3010 3096", "structure_Å": "Al1 0.00 0.00 1.67; C2 0.82 -2.42 2.22; H3 1.76 -2.96 2.47; H4 1.08 -1.43 2.71; C5 -0.36 -3.05 2.98; H6 -1.31 -2.69 2.55; C7 -0.34 -2.64 4.46; H8 -1.19 -3.08 5.00; H9 -0.39 -1.55 4.58; H10 0.59 -3.00 4.94; C11 -0.35 -4.57 2.85; H12 0.56 -5.00 3.30; H13 -0.37 -4.89 1.79; H14 -1.22 -5.02 3.35; O15 -0.14 0.85 3.20; C16 -1.14 1.76 3.16; C17 -2.33 1.64 2.52; H18 -3.03 2.47 2.60; C19 -2.83 0.42 1.80; O20 -1.74 -0.47 1.38; C21 -3.72 -0.35 2.78; F22 -4.24 -1.49 2.24; F23 -4.77 0.43 3.16; F24 -3.06 -0.74 3.90; C25 -0.77 3.03 3.90; F26 0.35 3.59 3.38; F27 -1.75 3.96 3.86; F28 -0.51 2.76 5.21; Al(s) -1.60 -1.24 -0.42; Cu(s) 0.85 0.09 -0.44; Al(s) 0.89 -2.33 0.13; Al(s) 0.69 2.54 -0.05; Al(s) -3.81 1.02 0.02"}}, "notes": ["Whatever has over nine atoms other than H is in a wider cell than the rest. Each energy is taken against its own cell's clean slab."], "run_times": ["a search for a fragment's poses with the learned potential PET-MAD (124 atoms): 2,086 s on 16 vCPUs (Intel Xeon).", "a search for a step's saddles with the learned potential PET-MAD (124 atoms): 2,467 s on 16 vCPUs (Intel Xeon).", "rev-vdW-DF2 search for a saddle and its ends in our DFT code, with the learned potential PET-MAD choosing the steps, 2 runs (124 atoms): 1,381 to 4,184 s each on 16 vCPUs (Intel Xeon).", "rev-vdW-DF2 relaxation of a slab in our DFT code (96 atoms): 142 s on 16 vCPUs (Intel Xeon).", "rev-vdW-DF2 single point on a slab in our DFT code, with a search for lower electronic states, 3 runs (96 to 124 atoms): 40 to 200 s each on 16 vCPUs (AMD EPYC, Intel Xeon).", "r²SCAN+rVV10 single point on a slab in our DFT code, with a search for lower electronic states, 2 runs (96 to 124 atoms): 136 to 199 s each on 16 vCPUs (Intel Xeon).", "optB88-vdW single point on a slab in our DFT code, with a search for lower electronic states, 2 runs (96 to 124 atoms): 31 to 75 s each on 16 vCPUs (AMD EPYC, Intel Xeon).", "RPBE single point on a slab in our DFT code, with a search for lower electronic states, 2 runs (96 to 124 atoms): 27 to 71 s each on 16 vCPUs (AMD EPYC, Intel Xeon).", "searches for saddles and their ends with a learned potential, and not DFT (124 atoms): 29 s on one shared H100.", "rev-vdW-DF2 force constants of an adsorbate by finite differences in our DFT code, 5 runs (124 atoms): 700 to 1,782 s each on 16 vCPUs (AMD EPYC, Intel Xeon)."]}